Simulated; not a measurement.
{"formula": "Na2Mg(SO3)2·2H2O", "space_group": "P-1", "property": "spin–orbit splittings at the band edges", "method": {"name": "r²SCAN with spin–orbit coupling", "program": "dft", "known_error": "In our tests on 11 semiconductors with no atom heavier than tellurium, r²SCAN's split-off energies were typically 5% under the measured ones (in Carrier and Wei, arXiv:cond-mat/0403409), while its gaps are usually too narrow, and its spin splittings have had only one test against measurement (Sakano et al., arXiv:1205.3005)."}, "notes": ["The bands, and so the gap, were made self-consistent with spin–orbit coupling, with no atom moved.", "The crystal has an inversion, which with time reversal keeps every level twofold, so no band's spins are split.", "Coordinates of k are in the reciprocal axes of the conventional cell.", "The remaining notes are on the crystal's structure and ground state.", "The gap in r²SCAN+rVV10 is typically 20 to 30% too narrow, by our tests."], "structure": {"cell": {"a": 5.164, "b": 5.786, "c": 7.448, "alpha": 103.07, "beta": 109.42, "gamma": 106.35}, "sites": [["Na", "2i", 0.1571, 0.4933, 0.8228], ["Mg", "1a", 0, 0, 0], ["H", "2i", 0.2295, 0.2624, 0.3961], ["H", "2i", 0.3562, 0.4585, 0.2999], ["S", "2i", 0.424, 0.0962, 0.7572], ["O", "2i", 0.1792, 0.307, 0.2719], ["O", "2i", 0.2333, 0.7986, 0.14], ["O", "2i", 0.3434, 0.185, 0.9359], ["O", "2i", 0.3553, 0.2723, 0.6376]], "relaxed_in": "r²SCAN+rVV10", "starting_structure": "a calculated one from the Materials Project"}, "values": {"r²SCAN_gap_without_the_coupling_eV": 5.65, "r²SCAN_gap_with_the_coupling_eV": 5.65, "valence_top_at": "near k = (−0.15, 0.23, 0.46)", "conduction_bottom_at": "zone-boundary point k = (0, 0.5, 0)", "valence_spin_splitting_meV": 0, "valence_spin_splitting_coefficient_α_eV_Å": 0, "conduction_spin_splitting_meV": 0, "conduction_spin_splitting_coefficient_α_eV_Å": 0}, "ground_state": {"method": "r²SCAN+rVV10", "program": "dft", "energy_above_hull_meV_per_atom": 55, "magnetic_order": "none"}, "notes_on_the_results": {"notes": ["Without the coupling, neither edge is a threefold level that lies clear of the other bands, so no split-off energy is given."]}, "run_times": {"this_property": ["r²SCAN single point (17 atoms, 60 k-points): 11 s on 4 vCPUs (AMD EPYC).", "r²SCAN single point (17 atoms, 210 k-points): 13 s on 16 vCPUs (AMD EPYC).", "r²SCAN single point with band energies, 2 runs (17 atoms, 60 k-points): 6 s (bands at 53 k-points) and 12 s (bands at 191 k-points) on 16 vCPUs (AMD EPYC).", "r²SCAN+SOC single point with band energies (17 atoms, 60 k-points, with a search for the band edges over many further k-points): 11 s on 16 vCPUs (AMD EPYC).", "Together these used 12 vCPU-minutes."]}}